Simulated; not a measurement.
{"formula": "AuInSn", "space_group": "F-43m", "property": "Mössbauer parameters", "of": {"nucleus": "119Sn"}, "method": {"name": "r²SCAN", "program": "dft", "known_error": "In our tests its isomer shifts missed 27 measured ones by 0.12 mm/s on average, and its splittings were typically a quarter off, and too large for tin(II)."}, "notes": ["The parameters are for atoms at rest. Velocities are for the γ ray of 23.87 keV.", "The isomer shift is against CaSnO₃ or SnO₂, from the density at the nucleus by a straight line that is fitted to the measured shifts of 27 sites. How well it ranks similar crystals hasn't been tested.", "The values leave out spin–orbit coupling.", "The remaining notes are on the crystal's structure and ground state.", "r²SCAN puts grey tin, the reference for Sn, about 0.1 eV per atom too far below white tin, the metal (against the real difference in Mehl et al., arXiv:2010.07168). So a metal's formation energy can be about 0.1 eV too high for each Sn atom, as our fit to measured intermetallics also finds, with a wide scatter. That changes its energy above the hull only where elemental Sn is a competing phase."], "structure": {"cell": {"a": 6.639}, "sites": [["Au", "4a", 0, 0, 0], ["In", "4c", 0.25, 0.25, 0.25], ["Sn", "4d", 0.75, 0.75, 0.75]], "relaxed_in": "r²SCAN", "starting_structure": "a calculated one from the Alexandria database"}, "values": {"sites": {"Sn": {"isomer_shift_mm_per_s": 2.41, "quadrupole_splitting_mm_per_s": 0}}}, "ground_state": {"method": "r²SCAN", "program": "dft", "energy_above_hull_meV_per_atom": 14, "magnetic_order": "none"}, "notes_on_the_results": {"notes": ["By Löwdin's projections, Sn's valence shell holds 1.54 s and 2.59 p electrons. These counts move charge from anions to cations, so they compare only between sites with like neighbours, and to about 0.03 electron. In a few test crystals an s electron was worth about +3.6 mm/s of shift, and a p electron −0.4."]}, "run_times": {"this_property": ["r²SCAN single point with electric field gradients, 2 runs (3 atoms): 16 s (5,488 k-points) and 28 s (24×24×24 k-mesh) on 4 vCPUs (AMD EPYC).", "r²SCAN single point (3 atoms, 14×14×14 k-mesh): 13 s on 4 vCPUs (AMD EPYC).", "Together these used 3.8 vCPU-minutes."]}}